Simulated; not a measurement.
{"formula": "Ni2GaP", "space_group": "P2_1/c", "property": "plasma frequency and Fermi velocity", "method": {"name": "r²SCAN", "program": "The DFT code and BoltzTraP2 26.3.1", "known_error": "In our tests on 28 metals, its plasma frequencies missed the measured ones by 13% in the median and were mostly too high, most of all in the magnets Fe and FeSn, at 1.7 and 2.6 times the measured."}, "notes": ["BoltzTraP2 interpolated the bands from 767 irreducible k-points. The sums over the Fermi surface are at 300 K, without spin–orbit coupling. The plasma frequency is Drude's, unscreened. All electrons are taken to have one mean free path λ, which isn't calculated. Correlations that make electrons heavier are left out."], "values": {"plasma_frequency_eV": 3.91, "rms_fermi_velocity_1e5_m_per_s": 4.78, "resistivity_times_mean_free_path_1e-16_ohm_m2": 16.2, "lowest_plasma_frequency_eV": 3.55, "highest_plasma_frequency_eV": 4.52, "resistivity_times_mean_free_path_along_best_axis_1e-16_ohm_m2": 11.9, "resistivity_times_mean_free_path_along_worst_axis_1e-16_ohm_m2": 20.3}, "structure": {"cell": {"a": 6.822, "b": 5.624, "c": 5.176, "beta": 90.39}, "sites": [["Ni", "4e", 0.0954, 0.1985, 0.4954], ["Ni", "4e", 0.3391, 0.6929, 0.0076], ["Ga", "4e", 0.3837, 0.1101, 0.1958], ["P", "4e", 0.1302, 0.5653, 0.3122]], "relaxed_in": "r²SCAN", "starting_structure": "a calculated one from the Alexandria database"}, "ground_state": {"method": "r²SCAN", "program": "dft", "energy_above_hull_meV_per_atom": 17, "magnetic_order": "none"}, "notes_on_the_results": {"notes": ["The plasma frequency is 4.52 eV at 2° from c, 3.57 along b and 3.55 at 2° from the normal to the bc plane, with a root mean square of 3.91. On their own k-mesh, these sums have 0.32 states per eV and atom at the Fermi level.", "The resistivity times λ is 11.9 × 10⁻¹⁶ Ω m² at 3° from c, 19.2 at 3° from the normal to the bc plane and 20.3 along b, with a harmonic mean of 16.2."]}, "run_times": {"this_property": ["r²SCAN single point with band energies, 5 runs (16 atoms, 240 k-points): from 18 s (bands at 288 k-points) to 36 s (bands at 767 k-points) on 16 vCPUs (AMD EPYC), summing to 2.1 min.", "BoltzTraP2, band interpolation and Boltzmann transport, 3 runs (16 atoms): from 4 s (5 bands, 109 irreducible k-points) to 7 s (6 bands, 767 irreducible k-points) on 4 vCPUs (AMD EPYC), summing to 16 s.", "Together these used 35 vCPU-minutes."]}}